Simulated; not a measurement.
{"material": "amorphous Sn₆₃Ge₂₇Zn₁₀ oxide", "nominal_atomic_percent": {"Ge": 9.31, "O": 65.52, "Sn": 21.72, "Zn": 3.45}, "how_its_cells_were_made": "The learned potential PET-MAD-S 1.6 cooled 6 melts of about 100 atoms (starting temperature 3300 to 3800 K) at 73 to 84 K/ps, with its pressure corrected to DFT's, to 45% of their starting temperature, and then to 300 K in a few ps. VASP, in r²SCAN+rVV10 without spin, then relaxed each glass's atoms and volume at 0 K. Springs kept the hot anions from pairing. So fast a quench leaves more disorder than a real glass has, and the composition may really crystallise or unmix.", "cell": "Number 1 of 6. One cell's values scatter about the glass's.", "atoms_in_the_cell": {"Ge": 9, "O": 66, "Sn": 22, "Zn": 4}, "structure": {"method": "A learned potential's quench, last relaxed in r²SCAN+rVV10 by our DFT code.", "cubic_cell_side_angstrom": 10.924, "positions_angstrom": {"Ge": [[5.48, 6.39, 2.73], [1.16, 10.15, 5.92], [5.48, 1.12, 8.45], [9.5, 5.54, 2.42], [0.63, 7.26, 7.89], [0.84, 1.65, 4.16], [7.55, 9.55, 8.85], [0.88, 4.31, 0.45], [1.43, 5.33, 3.65]], "O": [[2.08, 8.33, 8.07], [2.5, 7.55, 10.76], [1.8, 2.06, 2.71], [3.47, 10.09, 9.3], [4.8, 7.47, 8.61], [6.22, 5.09, 7.06], [4.56, 4.98, 9.78], [0.36, 4.8, 2.29], [3.19, 6.47, 6.24], [8.02, 1.28, 0.88], [6.38, 3.23, 0.16], [2.01, 6.91, 3.35], [3.98, 2.12, 8.84], [2.86, 4.42, 3.98], [10.82, 5.38, 10.55], [2.45, 1.81, 5.1], [10.32, 7.54, 6.71], [8.83, 4.87, 3.99], [6.72, 2.37, 8.48], [2.86, 3.85, 6.8], [5.97, 10.19, 8.15], [0.61, 10.86, 4.38], [5.08, 8.77, 0.27], [2.44, 10.02, 0.78], [10.12, 2.08, 3.33], [4.74, 8.87, 5.85], [4.69, 3.17, 1.95], [6.23, 8.04, 2.84], [0.35, 2.64, 0.27], [0.73, 0.13, 9.75], [0.97, 5.57, 8.09], [3.39, 1.5, 0.42], [3.51, 8.99, 3.17], [8.3, 9.51, 2.67], [8.76, 6.48, 1.08], [1.58, 8.57, 5.44], [7.79, 2.43, 6.09], [4.13, 6.56, 1.63], [0.52, 5.32, 5.15], [10.05, 6.94, 3.42], [7.39, 2.23, 3.56], [5.04, 3.32, 5.0], [10.89, 2.68, 5.47], [4.92, 1.16, 6.72], [7.81, 7.34, 5.28], [7.16, 10.67, 5.24], [10.71, 10.5, 6.93], [2.59, 10.74, 6.87], [4.91, 6.33, 4.36], [9.42, 4.59, 6.57], [10.89, 8.09, 9.36], [5.82, 0.73, 10.16], [8.58, 0.03, 8.68], [7.91, 5.03, 9.21], [0.41, 8.37, 1.26], [8.93, 3.96, 1.45], [5.8, 10.86, 1.62], [4.95, 1.13, 3.6], [1.05, 2.3, 7.84], [2.58, 4.33, 0.56], [7.94, 9.23, 10.56], [7.7, 8.01, 8.05], [6.44, 6.63, 10.57], [9.36, 2.52, 8.81], [6.64, 5.25, 2.22], [10.71, 0.3, 1.44]], "Sn": [[0.78, 4.1, 6.81], [4.05, 9.13, 7.65], [4.18, 3.3, 10.77], [7.28, 8.95, 4.39], [6.85, 9.17, 1.24], [3.35, 7.85, 4.79], [4.36, 6.83, 10.54], [2.37, 8.19, 1.8], [8.99, 3.03, 4.65], [1.59, 9.27, 9.88], [6.31, 1.91, 1.89], [3.6, 2.61, 3.55], [6.17, 1.49, 5.13], [4.31, 10.66, 0.17], [4.41, 4.96, 5.92], [9.75, 2.02, 1.39], [2.93, 1.83, 7.09], [6.57, 6.46, 8.49], [7.43, 4.98, 0.35], [8.02, 3.66, 7.74], [9.57, 6.4, 5.31], [10.49, 0.9, 8.36]], "Zn": [[10.15, 9.57, 2.13], [1.53, 0.98, 0.84], [7.81, 1.5, 9.91], [10.34, 7.16, 0.05]]}}, "density": {"method": "The volume that VASP's r²SCAN+rVV10 gave after the learned potential's quench.", "known_error": "It was 4% from the measured density (root mean square) in 45 oxide glasses and dense films.", "g_per_cm3": 5.84}, "thermal_conductivity": {"method": "Calculated by the harmonic theory of Allen and Feldman, in r²SCAN+rVV10 without spin, by our plane-wave PAW DFT code. That relaxed the cell's atoms again at its volume, to 0.003 eV/Å, and found its force constants by perturbation theory, at 500 eV and Γ. They were interpolated to 4×4×4 wavevectors, with the long-ranged forces of the Born charges. A mode's diffusivity sums its couplings to the others by the heat flux, and we gave that sum's delta function a Gaussian's standard deviation of 1.1 meV, which is four spacings of the lower half of the modes. The modes have Bose–Einstein statistics, and the structure is frozen at every temperature. Anharmonicity, the long free paths of sound waves, any electrons' heat and a film's interfaces are left out.", "known_error": "It usually reads low, and it failed its check on films. For about 55 bulk oxide glasses at room temperature, it gave a median 0.8 of the measured value, and 0.65 to 1.1 for eight in ten. About a quarter of those were measured as diffusivities, which we multiplied by our own heat capacities. For 19 oxide and nitride films the median was 0.8 too, but that range was 0.5 to 1.6, and it predicted the changes between one laboratory's films no better than assuming none. In–Zn and In–Ga–Zn oxides read 0.45 to 0.75, and no oxide of Hf or Zr could be checked. Other temperatures are nearly unchecked, and the cold values can be much lower still, as Si₃N₄'s was at 100 K.", "at_300_k_w_per_m_k": 0.689, "along_x_y_and_z_at_300_k_w_per_m_k": [0.723, 0.665, 0.681], "by_temperature_w_per_m_k": {"100 K": 0.385, "150 K": 0.506, "200 K": 0.589, "250 K": 0.648, "300 K": 0.689, "400 K": 0.742, "500 K": 0.771, "600 K": 0.789}}, "dielectric_response": {"method": "Perturbation theory in r²SCAN+rVV10 by our DFT code, on a shifted 2×2×2 mesh, with the ions' part from the harmonic modes at Γ. One soft mode can dominate that part in a cell.", "known_error": "These weren't themselves checked against measurements. In 356 oxide cells both constants were a median 2% above those of a method in VASP, whose static constant erred by about 25% against measured oxides. That one was 1.6 to 1.8 times too high for five of nine films with much La or Zr, and only 0.4 to 0.6 of the four highest measured constants, those of Nb₂O₅, SrTa₂O₆, LaLuO₃ and a bismuth borate.", "electronic_dielectric_constant": 3.94, "static_dielectric_constant": 12.6, "mean_born_charges_e": {"Ge": 3.49, "O": -1.96, "Sn": 4.05, "Zn": 2.25}}, "run_times": ["r²SCAN+rVV10 relaxation, perturbation theory with a field and Allen–Feldman sums in our DFT code (101 atoms): 716 s on 16 vCPUs (AMD EPYC)."]}